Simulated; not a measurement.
{"formula": "CaSi2B2O8", "space_group": "Pnma", "property": "surface energy and band edges", "of": {"face": "(1 0 1)", "termination": "2 O, with Ca at 0.17 Å beneath it as cut"}, "method": {"name": "r²SCAN on a slab, with HSE06 for the band edges that are marked so", "program": "dft", "known_error": "In our tests on ten faces, ionisation energies were on average 0.4 eV off in HSE06 and 0.8 in r²SCAN, and up to 1.1 and 1.7 too low (MgO), and seven faces' affinities 0.3 and 0.4 eV off on average, and up to 0.9 and 1.2; the surface energy is untested."}, "notes": ["The cut parts groups that share a corner in the crystal, and leaves the bridging O on only one of them. Such a face may bond again in a way that wasn't found, and lie much lower.", "The band edges are the crystal's own, and leave out the face's states in the gap.", "The cut parts a slightly buckled plane of atoms, and a face that ends in the whole plane can have very different values.", "The cut breaks 13.0 Ca–O (2.39 to 2.47 Å) and 4.3 B–O (1.50 Å) bonds per nm², for the two new faces together.", "The slab is bare and stoichiometric. A learned potential (PET-OMat) chose its cut and starting positions, from which r²SCAN relaxed it, with its middle held. A reconstruction may have been missed.", "The remaining notes are on the crystal's structure and ground state.", "The gap in r²SCAN is typically 20 to 30% too narrow, by our tests."], "caution": "Some of these results are doubtful; see the notes after them.", "structure": {"cell": {"a": 8.038, "b": 7.734, "c": 8.773}, "sites": [["Ca", "4c", 0.1146, 0.25, 0.0769], ["Si", "8d", 0.0531, 0.0556, 0.6925], ["B", "8d", 0.2418, 0.0794, 0.4195], ["O", "4c", 0.3168, 0.25, 0.4288], ["O", "4c", 0.4859, 0.25, 0.8366], ["O", "8d", 0.1009, 0.0786, 0.3142], ["O", "8d", 0.126, 0.0423, 0.865], ["O", "8d", 0.1935, 0.0035, 0.5681]], "relaxed_in": "r²SCAN", "starting_structure": "a measured one from the Crystallography Open Database", "slab": {"atoms": 156, "thickness_A": 17.8, "surface_cell": {"a": 7.73, "b": 11.9, "gamma": 90.0}}}, "values": {"surface_energy_J_per_m2": 1.01, "ionisation_energy_eV": 7.62, "electron_affinity_eV": 1.14, "ionisation_energy_hse06_eV": 8.49, "electron_affinity_hse06_eV": 0.81, "gap_at_face_eV": 5.1, "filled_surface_states_above_valence_top_eV": 0.93, "empty_surface_states_below_conduction_bottom_eV": 0.45, "tensile_surface_stress_averaged_over_directions_N_per_m": -0.6, "outer_atoms_move_out_from_slab_middle_A": {"O": 0.02}}, "ground_state": {"method": "r²SCAN", "program": "dft", "energy_above_hull_meV_per_atom": 0, "magnetic_order": "none"}, "notes_on_the_results": {"notes": ["The face's states suggest that broken B–O bonds are left dangling, and a face that rebonds can have a far lower energy and other band edges.", "The gap is wider than any in our tests, so the band edges may be off by more than in those."]}, "run_times": {"this_property": ["The learned potential PET-OMat, first guess at the structure, which DFT may not use (52 atoms): 17 s on 4 vCPUs (AMD EPYC).", "The learned potential PET-OMat, screening and relaxations of candidate slabs, 4 runs: from 4.2 min (at most 128 atoms, 1 face) to 26 min (at most 200 atoms, 6 faces) on 16 vCPUs (AMD EPYC), summing to 50 min.", "r²SCAN relaxation in a fixed cell, 8 runs (6 k-points, cell with vacuum): from 28 s (104 atoms, 6 steps) to 85 s (156 atoms, 8 steps) on 16 vCPUs, summing to 7.7 min.", "r²SCAN single point, 13 runs: from 12 s (52 atoms, 30 k-points) to 51 s (156 atoms, 9 k-points, cell with vacuum) on 16 vCPUs (AMD EPYC), summing to 6.6 min.", "r²SCAN single point, 2 runs (52 atoms, 3×3×3 k-mesh): 18 to 22 s each on 4 vCPUs (AMD EPYC).", "r²SCAN single point with band energies, 5 runs: from 8 s (52 atoms, 3×3×3 k-mesh, bands at 1 k-point) to 2.6 min (156 atoms, 9 k-points, bands at 16 k-points, cell with vacuum) on 16 vCPUs (AMD EPYC), summing to 8.1 min.", "HSE06 single point (52 atoms, 3×3×3 k-mesh): 30 s on 16 vCPUs (AMD EPYC).", "HSE06 single point, 4 runs (104 atoms, 4 k-points, cell with vacuum): 74 s to 3.7 min each on 16 vCPUs (AMD EPYC), summing to 8.0 min.", "Together these used 22 vCPU-hours.", "These runs were for 4 cuts of its faces together."]}}